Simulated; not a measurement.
{"formula": "CuTa2O6", "space_group": "C2/m", "property": "band gap", "method": {"name": "HSE06, without phonons or spin–orbit coupling, but for the values that name the coupling", "program": "dft", "known_error": "In our tests on nine magnetic oxides of copper, HSE06's gap was always wider than the measured one, by 1.4 eV on average."}, "notes": ["Whether the gap is direct is judged in the zone of the magnetic cell, which is twice as large as the crystal's primitive cell and folds its bands.", "Excitations within a partly filled d shell can absorb light far below this gap.", "That is with the moments along c, and is only an estimate, since a magnet's band edges may be other states in the two methods.", "The remaining notes are on the crystal's structure and ground state.", "r²SCAN can choose the wrong magnetic order, or give one to a crystal that really has none."], "structure": {"cell": {"a": 9.785, "b": 3.788, "c": 6.379, "beta": 113.74}, "sites": [["Cu", "2a", 0, 0, 0], ["Ta", "4i", 0.1834, 0, 0.6498], ["O", "4i", 0.0108, 0, 0.7111], ["O", "4i", 0.3035, 0, 0.4293], ["O", "4i", 0.3451, 0, 0.9163]], "relaxed_in": "r²SCAN", "starting_structure": "a calculated one from the Open Quantum Materials Database"}, "values": {"band_gap_eV": 3.72, "gap_type": "indirect", "least_direct_gap_eV": 3.79, "band_gap_with_spin_orbit_eV": 3.71, "sizes_of_the_largest_moments_within_atomic_spheres_μB": {"Cu": 0.77}}, "measured": ["Measured on CuTa2O6 (phase not stated): band gap 2.4 eV.", "Measured on CuTa2O6 (phase not stated): band gap 2.4 eV (approximate)."], "ground_state": {"method": "r²SCAN", "program": "dft", "energy_above_hull_meV_per_atom": 86, "band_gap_eV": 1.24, "band_gap_with_spin_orbit_eV": 1.23, "magnetic_order": "antiferromagnetic"}, "notes_on_the_results": {"notes": ["The gap with spin–orbit coupling is HSE06's, less the 0.01 eV that the coupling takes from the gap in r²SCAN on this structure.", "The remaining notes are on the crystal's structure and ground state.", "Another structure of this formula, one from OQMD in space group Pmmm, lies 83 meV per atom below the crystal.", "Another structure of this formula, one from the Materials Project in space group P4_2/mnm, lies 45 meV per atom below the crystal."]}, "run_times": {"this_property": ["HSE06 single point with band energies (18 atoms, 36 k-points, bands at 5 k-points, spin-polarised): 42 s on 16 vCPUs (AMD EPYC)."]}}